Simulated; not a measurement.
{"formula": "NiMn2O6", "space_group": "P-31m", "property": "surface energy and work function", "of": {"face": "(0 0 0 1)", "termination": "half a plane of Ni, with 3 O at 1.06 Å beneath it as cut"}, "method": {"name": "r²SCAN on a slab", "program": "dft", "known_error": "In our r²SCAN tests on four faces of Fe and Ni, work functions were 0.25 to 1.0 eV too low, and Fe's mean surface energy matched measurement; other magnets' are untested."}, "notes": ["The slab was started in the crystal's magnetic order, and no other was tried at the face.", "The surface stress is rough: in our test on one face of a metal, it went from 0.8 to 1.9 N/m with the mesh and the thickness.", "The moments are sizes, for each element's outermost atoms, however deep those lie. Each is within a sphere whose radius is about 0.4 of its atom's shortest bond, so a change in that bond at the face changes the value by that alone.", "The cut leaves half of one plane on each side, and a face that ends in a whole plane can have very different values.", "The cut breaks 15.0 Ni–O (1.99 Å) bonds per nm², for the two new faces together.", "In r²SCAN+U (U = 2.4 eV on Ni and 1.7 eV on Mn) the crystal is a metal. Here it's relaxed and cut without the U, which our slabs keep only for closed shells, or for magnets with a clear gap. The slab's d or f electrons may still have settled in other orbitals than the crystal's, which isn't checked directly.", "The slab's atoms weren't shaken in DFT, so any distortion that orders the orbitals at the face may have been missed. In our tests with a U on six faces whose ions have a choice of orbitals, shaking lowered two surface energies, by 12 and 23%.", "The slab is bare and stoichiometric. A learned potential (PET-OMat) chose its cut and starting positions, from which r²SCAN relaxed it. A reconstruction may have been missed, and no other thickness was tried.", "The remaining notes are on the crystal's structure and ground state.", "Without a U, r²SCAN can turn an insulating oxide or halide with moments into a metal.", "r²SCAN can give a metal moments that are too large, or that the real one lacks, and can choose the wrong order."], "caution": "The crystal's structure or ground state is in some doubt; see the notes after the results.", "structure": {"cell": {"a": 4.808, "c": 4.134}, "sites": [["Ni", "1a", 0, 0, 0], ["Mn", "2d", "1/3", "2/3", 0.5], ["O", "6k", 0.3502, 0, 0.2566]], "relaxed_in": "r²SCAN", "starting_structure": "a calculated one from the Open Quantum Materials Database", "slab": {"atoms": 54, "thickness_A": 12.4, "surface_cell": {"a": 4.81, "b": 8.33, "gamma": 90.0}}}, "values": {"surface_energy_J_per_m2": 0.99, "work_function_eV": 6.69, "tensile_surface_stress_averaged_over_directions_N_per_m": -1.1, "outer_atoms_move_out_from_slab_middle_A": {"Ni": -0.51}, "moment_within_spheres_of_topmost_atoms_μB": {"Ni": 1.51, "Mn": 2.16}, "their_moment_within_spheres_in_the_crystal_μB": {"Ni": 1.76, "Mn": 2.28}}, "ground_state": {"method": "r²SCAN", "program": "dft", "energy_above_hull_meV_per_atom": 111, "magnetic_order": "ferrimagnetic"}, "notes_on_the_results": {"notes": ["Another cut of this face gives 1.06 J/m², as the mean of its two sides.", "The remaining notes are on the crystal's structure and ground state.", "Another structure of this formula, one from the Materials Project in space group Cmce, lies 40 meV per atom below the crystal.", "The Ni and Mn ions lie on a symmetry axis and, by a rough count from the net moment, may have their d level partly filled, and no run started from a Jahn–Teller distortion that alternates from ion to ion. So r²SCAN could have missed a gap that needs such a distortion, or an order of the orbitals or charges."]}, "run_times": {"this_property": ["The learned potential PET-OMat, first guess at the structure, which DFT may not use (9 atoms): 12 s on 4 vCPUs (AMD EPYC).", "The learned potential PET-OMat, screening and relaxations of candidate slabs, 4 runs (at most 96 atoms): from 58 s (1 face) to 5.0 min (12 faces) on 16 vCPUs (AMD EPYC), summing to 9.6 min.", "r²SCAN relaxation in a fixed cell, 4 runs (spin-polarised, cell with vacuum): from 54 s (27 atoms, 64 k-points, 6 steps) to 4.5 min (36 atoms, 48 k-points, 10 steps) on 16 vCPUs (Intel Xeon), summing to 10 min.", "r²SCAN single point, 8 runs (spin-polarised): from 17 s (9 atoms, 2,304 k-points) to 3.7 min (36 atoms, 108 k-points, cell with vacuum) on 16 vCPUs (Intel Xeon), summing to 14 min.", "Together these used 8.9 vCPU-hours.", "These runs were for 4 cuts of its faces together."]}}